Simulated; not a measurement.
{"formula": "CuInSn4", "space_group": "C2/c", "property": "plasma frequency and Fermi velocity", "method": {"name": "r²SCAN", "program": "The DFT code and BoltzTraP2 26.3.1", "known_error": "In our tests on 28 metals, its plasma frequencies missed the measured ones by 13% in the median and were mostly too high, most of all in the magnets Fe and FeSn, at 1.7 and 2.6 times the measured."}, "notes": ["BoltzTraP2 interpolated the bands from 4063 irreducible k-points. The sums over the Fermi surface are at 300 K, without spin–orbit coupling. The plasma frequency is Drude's, unscreened. All electrons are taken to have one mean free path λ, which isn't calculated. Correlations that make electrons heavier are left out.", "The remaining notes are on the crystal's structure and ground state.", "r²SCAN puts grey tin, the reference for Sn, about 0.1 eV per atom too far below white tin, the metal (against the real difference in Mehl et al., arXiv:2010.07168). So a metal's formation energy can be about 0.1 eV too high for each Sn atom, as our fit to measured intermetallics also finds, with a wide scatter. That changes its energy above the hull only where elemental Sn is a competing phase."], "structure": {"cell": {"a": 10.227, "b": 10.817, "c": 5.401, "beta": 94.17}, "sites": [["Cu", "4e", 0, 0.0083, 0.25], ["In", "4e", 0, 0.4399, 0.25], ["Sn", "8f", 0.0997, 0.2053, 0.5319], ["Sn", "8f", 0.2262, 0.0938, 0.0411]], "relaxed_in": "r²SCAN", "starting_structure": "a calculated one from the Alexandria database"}, "values": {"plasma_frequency_eV": 5.73, "rms_fermi_velocity_1e5_m_per_s": 8.68, "resistivity_times_mean_free_path_1e-16_ohm_m2": 14.0, "lowest_plasma_frequency_eV": 5.14, "highest_plasma_frequency_eV": 6.51, "resistivity_times_mean_free_path_along_best_axis_1e-16_ohm_m2": 11.3, "resistivity_times_mean_free_path_along_worst_axis_1e-16_ohm_m2": 16.5}, "ground_state": {"method": "r²SCAN", "program": "dft", "energy_above_hull_meV_per_atom": 164, "magnetic_order": "none"}, "notes_on_the_results": {"notes": ["The plasma frequency is 6.51 eV at 15° from c, 5.45 at 15° from the normal to the bc plane and 5.14 along b, with a root mean square of 5.73. On their own k-mesh, these sums have 0.41 states per eV and atom at the Fermi level.", "The resistivity times λ is 11.3 × 10⁻¹⁶ Ω m² at 8° from c, 15.4 at 8° from the normal to the bc plane and 16.5 along b, with a harmonic mean of 14.0."]}, "run_times": {"this_property": ["r²SCAN single point with band energies, 12 runs (12 atoms, 168 k-points): from 9 s (bands at 75 k-points) to 2.2 min (bands at 1,355 k-points) on 16 vCPUs, summing to 12 min.", "BoltzTraP2, band interpolation and Boltzmann transport, 4 runs (12 atoms, 7 bands): from 7 s (75 irreducible k-points) to 19 s (1,549 irreducible k-points) on 4 vCPUs (AMD EPYC), summing to 49 s.", "BoltzTraP2, band interpolation and Boltzmann transport (12 atoms, 7 bands, 4,063 irreducible k-points): 44 s on 32 vCPUs (AMD EPYC).", "Together these used 3.6 vCPU-hours."]}}